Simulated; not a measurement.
{"formula": "LiScSi2O6", "space_group": "P2_1/c", "property": "band gap", "method": {"name": "HSE06, without phonons or spin–orbit coupling, but for the values that name the coupling", "program": "dft"}, "notes": ["HSE06's band edges were sought on its k-mesh, at points where the ground state's bands lie at or near their edges, and where its own levels pointed to a narrower gap. So a place that symmetry doesn't fix is usually taken from those bands, and is only rough.", "Coordinates of k are in the reciprocal axes of the conventional cell."], "structure": {"cell": {"a": 9.377, "b": 8.979, "c": 5.347, "beta": 101.96}, "sites": [["Li", "4e", 0.2482, 0.0027, 0.0085], ["Sc", "4e", 0.2505, 0.1434, 0.5099], ["Si", "4e", 0.05, 0.6635, 0.7626], ["Si", "4e", 0.4501, 0.6638, 0.2189], ["O", "4e", 0.1071, 0.744, 0.5276], ["O", "4e", 0.1199, 0.5, 0.7844], ["O", "4e", 0.1283, 0.1673, 0.796], ["O", "4e", 0.3712, 0.1649, 0.2211], ["O", "4e", 0.3749, 0.505, 0.2382], ["O", "4e", 0.398, 0.7264, 0.9267]], "relaxed_in": "r²SCAN", "starting_structure": "a calculated one from the Materials Project"}, "values": {"band_gap_eV": 7.06, "gap_type": "indirect", "valence_top_at": "zone-boundary point k = (0.5, 0, 0)", "conduction_bottom_at": "zone-boundary point k = (0.5, 0, −0.5)", "least_direct_gap_eV": 7.2, "least_direct_gap_at": "near k = (0.34, 0.08, −0.51)", "band_gap_with_spin_orbit_eV": 7.06}, "ground_state": {"method": "r²SCAN", "program": "dft", "energy_above_hull_meV_per_atom": 0, "band_gap_eV": 5.62, "magnetic_order": "none"}, "notes_on_the_results": {"notes": ["Spin–orbit coupling doesn't change the gap in r²SCAN on this structure, and so is taken not to change HSE06's."], "on_the_method": {"known_error": "In our tests on 19 crystals other than halides to which it gave over 6 eV, HSE06 missed the measured gap, mostly an edge of absorption, by 0.65 eV on average, and was usually too narrow."}}, "run_times": {"this_property": ["HSE06 single point with band energies (40 atoms, 16 k-points, bands at 6 k-points): 41 s on 16 vCPUs (AMD EPYC).", "r²SCAN+SOC single point with band energies (40 atoms, 24 k-points, with a search for the band edges over many further k-points): 30 s on 16 vCPUs (AMD EPYC).", "Together these used 19 vCPU-minutes.", "Of these, the runs added for a study of the band edges with spin–orbit coupling (methods run: r²SCAN+SOC) used 8.0 vCPU-minutes.", "A calculation may also rest on runs that weren't added for it."]}}